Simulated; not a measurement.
{"material": "amorphous Ca₀.₇Y₀.₃O₀.₈₄N₀.₂₁ on GaN", "family": "amorphous insulators on GaN and silicon carbide", "design": {"channel": "GaN", "host": "Ca", "guest": "Y", "share": 0.3, "nitrogen": 0.2}, "what": "band alignment of amorphous Ca₀.₇Y₀.₃O₀.₈₄N₀.₂₁ on GaN(0001)", "method": "The line-up is the mean of 10 stacks in r²SCAN, and the insulator's edges are the median of 6 vibrating cells in dielectric-dependent PBE0. All were quenched with the learned potential PET-MAD. The channel's edges are HSE06's, with spin–orbit coupling. The code is our DFT code, but for the channel's lattice and spin–orbit shift and the permittivity, which are VASP's. The interfaces are abrupt, with no interlayer. A stack has a gap if r²SCAN gives it over 0.3 eV at its one k-point. The others are averaged in, and the barriers are unsound if they are the majority. The optical permittivity is from r²SCAN in VASP.", "check_against_measurements": {"summary": "Barriers for holes were compared with 18 photoemission values from three groups, mostly of simple oxides on GaN. A change of insulator within one group's values was 0.63 eV off, against 1.03 eV for predicting no change, but among the metal oxides alone it was hardly better than predicting no change. Barriers for electrons failed the same check (1.6 eV off, no better than no change), and oxynitrides, the interface's own dipole and the other properties are unchecked.", "properties": {"barrier for holes": {"bar": "missed, with an error in a change of 0.63 eV, where 0.5 was allowed and predicting no change gives 1.03", "least_change_taken_as_resolved": "0.65 eV"}}, "failed": {"barrier for electrons": "an error in a change of 1.63 eV, against a bar of 0.50 and 1.60 for predicting no change"}}, "known_limit": "Against 12 measured cases on GaN and SiC, ten of this method's conduction edges were within about 0.8 eV, as often high as low. MgO's was about 3 eV too low, and that of an oxide of Al and Ti 1.5 eV too high. So a change in the barrier for electrons between insulators was no better than predicting none.", "caveats": ["By our own rule, a cell is partly crystallised if its cations' strongest Bragg peak is over half a perfect crystal's. Glassy ones have 0.15 to 0.4 of it, and some lie between.", "The hybrid's gaps of these glasses can miss those of real films by about 2 eV either way. Silica's is 9.9 eV against a measured 8.9 (Afanas'ev and Stesmans, 2000), and MgO's barriers on GaN are 2.3 eV for holes and 0.1 for electrons, against a measured 1.2 and 2.8 (Supardan and colleagues, 2019)."], "percent_of_stacks_with_a_gap": 50.0, "channel_gap_ev": 3.154, "values": {"electron_barrier_ev": 0.427, "hole_barrier_ev": -0.627, "insulator_gap_ev": 2.954}, "standard_errors_of_sampling": {"electron_barrier_ev": 0.146, "hole_barrier_ev": 0.132, "insulator_gap_ev": 0.094}, "partly_crystallised_but_counted_with_the_rest": {"stacks": "3 of 10", "cells_of_the_glass": "3 of 6"}, "definitions": "The barrier for holes is the channel's valence edge less the insulator's, and that for electrons is the insulator's conduction edge less the channel's. By our own rule, the glass's valence edge passes over one filled level for every 20 anions, which in oxides usually puts it 0.2 to 0.7 eV under the highest, and with nitrogen can put it further. Its conduction edge passes over up to as many empty levels that are spread over fewer than ten atoms.", "run_times": ["r²SCAN and HSE06 on the channel's crystal in our DFT code (4 atoms): 11 s on 16 vCPUs (Intel Xeon).", "melt, quench and vibrations of the glass with PET-MAD, 6 runs (108 atoms): 2,046 to 4,787 s each on 4 vCPUs (AMD EPYC).", "r²SCAN relaxation of the glass in our DFT code, 6 runs (108 atoms): 193 to 735 s each on 16 vCPUs (Intel Xeon).", "levels of the glass in our DFT code, once with HSE06 and twice with dielectric-dependent PBE0, 6 runs (108 atoms): 384 to 557 s each on 16 vCPUs (Intel Xeon).", "melt and quench of the insulator on the channel with PET-MAD, 10 runs (291 atoms): 634 to 2,072 s each on 16 vCPUs (AMD EPYC, Intel Xeon).", "r²SCAN relaxation of the stack in our DFT code, 10 runs (381 atoms): 616 to 2,050 s each on 16 vCPUs (AMD EPYC, Intel Xeon)."]}